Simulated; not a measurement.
{"molecule": "AuF2", "what": "The cross section and rate for the ionisation of gold difluoride by electrons, with its polarisability, in the gas", "formula": "AuF2", "about": "Each species is calculated as one molecule in vacuum, in its lowest form found. Molecules are chosen to fill series, and some have never been made.", "series": ["The ions of MF2, in the gas", "The ions of AuX2, in the gas", "The ions of AuFₙ, in the gas"], "method": {"structure": "The lowest form found of the neutral, a doublet, from starts that the learned potential OrbMol-v2 proposed. It was relaxed in ωB97X-D3(BJ), in PySCF.", "cross_section": "The binary-encounter-Bethe (BEB) model of Kim and Rudd (Phys. Rev. A 50, 3954), a formula with no fitted constant, on the binding and kinetic energies of Hartree–Fock orbitals from PySCF 2.15.1. Those are in def2-TZVP. The level with the largest share (96%) of the orbital that ωB97X-D3(BJ)'s ion lacks is moved to ωB97M-V's vertical ionisation energy, as is any that lies above that, and the others keep Hartree–Fock's energies, which are often too deep. The rates depend strongly on those levels, so they're rougher than the peak. It's the total over all the ions that a collision gives, but leaves out excitation followed by autoionisation. Orbitals of like energies are listed together. Atoms beyond Ne have that basis uncontracted, and SBKJC core potentials, after Huo and Kim (Chem. Phys. Lett. 319, 576). Ionisation from those cores is left out.", "on_G₀W₀'s_levels": "The same sum, on ωB97X-D3(BJ)'s orbitals in that basis, with their binding energies from PySCF's G₀W₀ (density-fitted, by analytic continuation), and with no level moved. Each estimates a band of the photoelectron spectrum, without spin–orbit coupling, though beyond about 20 eV a real band often breaks up into satellites. Levels that DFT puts deeper than 40 eV only keep DFT's energies, and are marked so. A level's make-up is Löwdin's, in the free atoms' orbitals. Each spin has levels of its own, which only roughly stand for the ion's multiplets.", "dipole_and_polarisability": "ωB97M-V without its VV10 term, in PySCF, with all electrons in x2c-TZVPPall and diffuse functions. The polarisability is the electronic part alone, from the dipole in small static fields."}, "checks_against_measurements": ["On 1 measured peak cross section of a transition metal's compound, BEB on Hartree–Fock's levels is off by 0.30 Å² (2.0%), but that is too few to judge. BEB on G₀W₀'s levels is off by 9.7%.", "The rates, and the cross sections away from the peak, aren't checked.", "On 23 measured first photoelectron bands of transition metals' compounds (mostly closed shells), G₀W₀ is off by a mean of 0.25 eV (2.6%) and at most 0.7 eV, which passes the limit of 5% that was set beforehand. Their deeper levels aren't checked.", "On 16 measured polarisabilities (of hydrides, halides, three metallocenes and OsO4), ωB97M-V is off by a mean of 0.31 Å³ (3.6%), which passes the limit of 6% that was set beforehand, as do its trends. It had no case like this one, so this counts as unchecked."], "doubts": ["Some of these results are doubtful; see the notes after them."], "vertical_ionisation_energy_eV": {"ωB97M-V": 12.2, "PBE0-D3(BJ)": 12.05, "r²SCAN-D4": 12.0, "B2GP-PLYP-D3(BJ)": 12.16, "CCSD(T)": 12.21}, "Hartree–Fock_orbitals_[binding_eV,kinetic_eV,electrons]": [[13.5, 58.6, 1], [13.8, 60.7, 1], [14.4, 89.5, 1, "moved to the ionisation energy"], [14.9, 90.5, 1], [15.7, 78.6, 1], [15.7, 91.5, 1], [16.6, 72.6, 3], [16.8, 83.0, 3], [17.3, 82.0, 2], [17.4, 73.8, 2], [18.9, 70.7, 1], [19.4, 70.8, 1], [20.5, 74.1, 3], [41.5, 105.6, 3], [42.1, 103.9, 1], [79.2, 68.5, 4], [81.6, 68.5, 2], [132.9, 52.6, 2], [714.7, 1013.5, 4]], "BEB_cross_section_Å²": {"15 eV": 0.119, "20 eV": 0.957, "30 eV": 3.03, "50 eV": 5.18, "70 eV": 6.04, "100 eV": 6.42, "200 eV": 5.87, "500 eV": 3.87, "1000 eV": 2.47}, "its_peak": {"eV": 110, "Å²": 6.44}, "BEB_rate_coefficient_for_Maxwellian_electrons_m³_per_s": {"kT = 2 eV": {"with_the_methods'_highest_and_lowest_ionisation_energies": [2.4e-17]}, "kT = 3 eV": {"with_the_methods'_highest_and_lowest_ionisation_energies": [3.5e-16]}, "kT = 10 eV": {"with_the_methods'_highest_and_lowest_ionisation_energies": [2.9e-14]}}, "on_G₀W₀'s_levels": {"G₀W₀_levels_[binding_eV,kinetic_eV,electrons,make-up]": [[12.2, 68.8, 1, "40% Au 5d, 36% F 2p"], [12.2, 91.0, 1, "57% F 2p, 43% Au 5d"], [12.5, 91.5, 1, "59% F 2p, 41% Au 5d"], [12.6, 63.1, 1, "42% Au 5d, 28% F 2p"], [12.9, 83.6, 1, "53% F 2p, 38% Au 5d"], [13.7, 81.2, 1, "98% F 2p"], [14.1, 70.3, 2, "100% Au 5d"], [14.6, 70.4, 2, "99% Au 5d"], [14.7, 84.2, 3, "98% F 2p"], [14.9, 85.3, 2, "98% F 2p"], [15.5, 68.9, 1, "52% F 2p, 47% Au 5d"], [16.4, 69.2, 2, "58% Au 5d, 42% F 2p"], [16.8, 69.6, 1, "61% Au 5d, 39% F 2p"], [17.8, 77.3, 2, "59% F 2p, 34% Au 5d"], [35.5, 107.1, 3, "96% F 2s"], [36.1, 104.6, 1, "89% F 2s"], [70.4, 68.9, 5, "100% Au 5p", "DFT's"], [71.5, 68.9, 1, "99% Au 5p", "DFT's"], [119.3, 53.8, 2, "100% Au 5s", "DFT's"], [673.4, 1012.9, 4, "100% F 1s", "DFT's"]], "BEB_cross_section_Å²": {"15 eV": 0.363, "20 eV": 1.91, "30 eV": 4.41, "50 eV": 6.81, "70 eV": 7.68, "100 eV": 8.01, "200 eV": 7.12, "500 eV": 4.61, "1000 eV": 2.91}, "its_peak": {"eV": 101, "Å²": 8.01}, "BEB_rate_coefficient_for_Maxwellian_electrons_m³_per_s": {"kT = 2 eV": 5.7e-17, "kT = 3 eV": 7.2e-16, "kT = 5 eV": 6.5e-15, "kT = 10 eV": 4.2e-14}, "agreement": "Its first level, at 12.15 eV, is 1% below ωB97M-V's vertical ionisation energy without its spin–orbit shift. Its peak is 24% above that on Hartree–Fock's levels, and its rate at kT = 3 eV is 110% above theirs."}, "in_ωB97M-V": {"dipole_moment_D": 0.02, "mean_polarisability_Å³": 5.18}, "atoms_in_ωB97X-D3(BJ)_Å": "Au 0.000 0.000 0.000; F -1.589 0.392 0.942; F 1.584 -0.402 -0.946", "notes_on_the_results": {"doubts": ["Hartree–Fock's electronic state is only partly like DFT's, so the sum on its levels is rougher than usual.", "In B2GP-PLYP-D3(BJ), AuF2 slid away from the electronic state that it started in.", "The lowest state of AuF2⁺ at the neutral's structure differs from the neutral's by more than one electron's orbital, so a spectrum's first strong band may be another's."]}, "run_times": ["ωB97X-D3(BJ) relaxations of a neutral species, with its vibrations, and its single points in four functionals and with spin–orbit coupling, and its ions at that structure, its Hartree–Fock orbitals and its dipole in small fields, in PySCF (3 atoms): 346 s on 4 vCPUs (AMD EPYC).", "ωB97X-D3(BJ) single points of a neutral and its cation, with the neutral's Hartree–Fock orbitals and G0W0 levels, in PySCF (3 atoms): 46 s on 4 vCPUs (Intel Xeon)."]}